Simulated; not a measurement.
{"material": "amorphous C₅₇N₁₉Si₁₆B₈ at 2.788 g/cm³", "nominal_atomic_percent": {"B": 8.0, "C": 57.0, "N": 19.0, "Si": 16.0}, "how_its_cells_were_made": "Learned potentials (NEPs) cooled 6 melts of about 100 atoms (starting temperature 4400 to 5100 K) at 11 to 44 K/ps, at the stated density. Of several coolings of each, the amorphous one of lowest energy was annealed by the learned potential PET-MAD. The amorphous ones were 4 from NEP89. VASP, in r²SCAN+rVV10 without spin, then relaxed each glass's atoms at 0 K. Springs hindered gas molecules from forming while it was hot. The density is an input. So fast a quench leaves far more dangling bonds than a real film has, and the composition may really crystallise or unmix.", "caution": "Some of these results are doubtful; see the notes after them.", "cell": "Number 3 of 4. One cell's values scatter about the glass's.", "atoms_in_the_cell": {"B": 8, "C": 56, "N": 18, "Si": 16}, "structure": {"method": "A learned potential's quench, last relaxed in r²SCAN+rVV10 by our DFT code.", "cubic_cell_side_angstrom": 9.546, "positions_angstrom": {"B": [[0.75, 6.37, 5.88], [8.83, 4.63, 4.68], [6.97, 3.92, 8.86], [2.97, 4.18, 8.85], [3.27, 7.65, 2.4], [0.85, 3.35, 1.11], [0.8, 4.02, 2.68], [4.88, 4.66, 4.74]], "C": [[1.87, 6.03, 8.69], [8.34, 2.18, 7.38], [1.71, 0.61, 1.45], [2.24, 4.53, 2.9], [0.91, 3.07, 6.39], [5.46, 5.02, 7.13], [3.88, 1.06, 0.37], [0.91, 4.21, 7.23], [3.78, 2.77, 3.76], [4.43, 4.39, 9.38], [4.93, 8.29, 5.57], [5.52, 4.13, 2.24], [4.36, 4.39, 1.27], [1.57, 0.57, 8.72], [2.93, 6.89, 9.09], [2.18, 4.94, 7.66], [2.95, 0.23, 6.73], [2.8, 7.29, 0.9], [3.77, 0.46, 4.3], [7.65, 5.54, 1.45], [0.37, 6.72, 1.07], [5.05, 6.87, 5.68], [4.39, 8.79, 4.3], [5.65, 4.84, 8.64], [9.09, 5.14, 9.04], [2.97, 3.23, 4.9], [2.54, 0.67, 0.28], [4.96, 3.62, 3.61], [8.0, 3.66, 7.48], [6.6, 5.28, 2.47], [7.63, 4.26, 5.85], [6.76, 5.5, 6.23], [1.57, 7.13, 1.61], [2.9, 0.6, 5.4], [4.95, 3.8, 6.33], [2.97, 4.27, 1.67], [9.5, 1.98, 6.71], [4.15, 7.13, 8.13], [2.17, 3.83, 0.57], [3.55, 1.38, 3.06], [7.93, 4.81, 0.29], [0.65, 0.71, 6.31], [9.24, 4.39, 7.88], [5.81, 5.91, 4.85], [1.72, 0.45, 7.37], [2.09, 1.07, 2.69], [6.64, 6.12, 3.6], [1.56, 1.18, 5.13], [1.11, 1.11, 3.71], [3.67, 4.28, 5.65], [1.83, 2.64, 5.44], [8.51, 6.82, 1.64], [3.05, 5.44, 6.45], [4.55, 1.15, 1.77], [0.6, 6.01, 9.41], [4.39, 6.17, 6.88]], "N": [[5.65, 0.57, 7.67], [0.18, 5.75, 4.71], [1.95, 7.35, 2.97], [5.86, 7.93, 0.73], [2.22, 6.31, 5.63], [9.51, 7.22, 6.71], [8.18, 0.05, 0.01], [4.42, 8.1, 3.07], [7.26, 1.98, 2.56], [6.74, 1.31, 5.04], [8.76, 8.61, 4.27], [7.6, 8.72, 6.6], [7.27, 7.08, 8.56], [9.39, 1.3, 3.39], [6.37, 2.42, 9.35], [9.36, 2.42, 0.74], [9.14, 3.92, 3.44], [6.93, 8.97, 2.81]], "Si": [[8.8, 2.61, 2.38], [0.19, 0.79, 0.33], [5.46, 8.96, 1.99], [1.8, 5.93, 3.97], [5.69, 6.69, 9.08], [7.77, 0.64, 3.67], [5.99, 2.42, 1.6], [4.71, 2.08, 8.55], [9.16, 8.73, 5.89], [7.87, 7.54, 3.27], [7.27, 1.11, 8.49], [6.26, 3.02, 5.18], [4.32, 8.84, 7.36], [7.59, 8.01, 0.41], [6.31, 0.07, 6.08], [7.8, 7.0, 7.0]]}}, "density": {"method": "It's an input.", "g_per_cm3": 2.79}, "pressure": {"method": "The static pressure at that density, in r²SCAN+rVV10 by our DFT code.", "known_error": "It was within 1.5 GPa of VASP's in 19 films. It depends on the quench, and isn't a prediction of a deposited film's stress.", "gpa": -0.4}, "thermal_conductivity": {"method": "Calculated by the harmonic theory of Allen and Feldman, in r²SCAN+rVV10 without spin, by our plane-wave PAW DFT code. That relaxed the cell's atoms again at its volume, to 0.003 eV/Å, and found its force constants by perturbation theory, at 500 eV and the k-point (¼, ¼, ¼). They were interpolated to 4×4×4 wavevectors. The long-ranged forces of the Born charges are left out in this cell, where the filled and empty levels at that k-point, which may be a defect's, lie within 0.5 eV, and the levels there are smeared by 0.05 eV. A mode's diffusivity sums its couplings to the others by the heat flux, and we gave that sum's delta function a Gaussian's standard deviation of 2.4 meV, which is four spacings of the lower half of the modes. The modes have Bose–Einstein statistics, and the structure is frozen at every temperature. Anharmonicity, the long free paths of sound waves, any electrons' heat and a film's interfaces are left out.", "known_error": "It failed its check, and can read far too low. For 17 films of silicon nitride, silicon and carbon at room temperature, it gave a median 0.7 of the measured value, and 0.4 to 1.0 for eight in ten. It told them apart no better than one constant does. Hydrogenated silicon came out at a third of the measured value, and a bulk diamond-like carbon at under a tenth. Three carbon films read 0.8 to 1.5 at room temperature, and 0.4 to 0.9 at 100 K.", "cautions": ["Some of these results are doubtful; see the notes after them."], "at_300_k_w_per_m_k": 1.46, "along_x_y_and_z_at_300_k_w_per_m_k": [1.65, 1.1, 1.61], "by_temperature_w_per_m_k": {"100 K": 0.437, "150 K": 0.754, "200 K": 1.04, "250 K": 1.27, "300 K": 1.46, "400 K": 1.72, "500 K": 1.88, "600 K": 1.99}, "notes_on_the_results": {"cautions": ["In this cell, halving or doubling the Gaussian changes the value at 100 K by 20%."]}}, "notes_on_the_results": {"caution": ["Some or all of this glass's cells have partly unmixed, into domains about as wide as a cell. So the values can depend on the cell's size, and needn't be a uniform glass's."], "remarks": ["2 of the 6 melts ended with crystallites or stacked layers, and are left out."]}, "run_times": ["r²SCAN+rVV10 relaxation, perturbation theory and Allen–Feldman sums in our DFT code (98 atoms): 350 s on 16 vCPUs (AMD EPYC)."]}